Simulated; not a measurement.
{"formula": "Li4MnTaO6", "space_group": "C2", "property": "refractive index and optical absorption", "method": {"name": "r²SCAN+U by independent particles, moved to HSE06's gap, without excitons, local fields, phonons or spin–orbit coupling", "program": "dft", "known_error": "We have no test on magnets, and in our tests on 54 other crystals with direct gaps over 1.2 eV, it missed the refractive index measured below the gap by 3% on average."}, "notes": ["The onsets share the error of HSE06's gap. In our tests on 44 magnetic insulators of 3d metals, HSE06 missed the measured gap, mostly an edge of absorption, by 0.7 eV on average, and was usually too wide.", "Coordinates of k are in the reciprocal axes of the conventional cell.", "The remaining notes are on the crystal's structure and ground state.", "In our tests on oxides, the gap in r²SCAN with a U missed measured ones by 0.5 eV on average, and was about as often too wide as too narrow.", "r²SCAN+U can choose the wrong magnetic order, or give one to a crystal that really has none."], "caution": "Some of these results are doubtful; see the notes after them.", "structure": {"cell": {"a": 5.079, "b": 9.017, "c": 5.079, "beta": 108.01}, "sites": [["Li", "2a", 0, 0, 0], ["Li", "2a", 0, 0.3158, 0], ["Li", "2a", 0, 0.6671, 0], ["Li", "2b", 0, 0.1653, 0.5], ["Mn", "2b", 0, 0.8331, 0.5], ["Ta", "2b", 0, 0.5024, 0.5], ["O", "4c", 0.2378, 0.4877, 0.2601], ["O", "4c", 0.2314, 0.6554, 0.7375], ["O", "4c", 0.2438, 0.8395, 0.2802]], "relaxed_in": "r²SCAN+U (U = 1.7 eV on Mn)", "starting_structure": "a calculated one from the Open Quantum Materials Database"}, "values": {"refractive_index_at_long_wavelengths": 1.96, "electronic_permittivity": 3.85, "refractive_index_at_589_nm": 2.01, "refractive_index_at_589_nm_by_polarisation": {"at 36° from c": 1.93, "along b": 1.98, "at 18° from a": 2.11}, "birefringence_at_long_wavelengths": 0.16, "birefringence_at_589_nm": 0.179, "abbe_number": 24, "onset_of_direct_absorption_at_1_per_μm_eV": 2.89, "onset_above_band_gap_eV": 0.26, "onset_of_direct_absorption_at_10_per_μm_eV": 4.68, "direct_absorption_at_589_nm_per_μm": 0, "efficiency_of_an_ideal_solar_cell_0.5_μm_thick_by_direct_absorption_percent": 3.5}, "ground_state": {"method": "r²SCAN+U", "program": "dft", "energy_above_hull_meV_per_atom": 32, "magnetic_order": "ferromagnetic", "kind_of_order_is_decided_in_this_method": false}, "notes_on_the_results": {"notes": ["Every transition is moved up by 1.45 eV, which makes the least direct gap 2.80 eV, as in HSE06. The band gap in HSE06 is 2.63 eV, and without phonons nothing is absorbed between the two.", "The transition across r²SCAN+U's least direct gap, at a point near k = (0.31, 0, −0.33), is weak: its Kane energy 2|p|²/m is 0.02 eV, as a mean over polarisations. No transition at that point up to 3.0 eV higher has a mean Kane energy of 1 eV.", "Some polarisation reaches 1 per μm at 2.84 eV, and at 3.00 eV all of them do, a spread of 0.16 eV. The first polarisation lies at 29° from a and the last at 26° from c, 75° apart.", "Up to 10 eV, the mean ε₂, smoothed by 0.1 eV, has peaks of 0.27 at 3.0 eV, 2.0 at 5.4 eV, 4.9 at 7.2 eV and 4.6 at 8.2 eV.", "Sunlight (AM1.5G) offers 4.7 mA/cm² above the band gap of 2.63 eV, of which a film 500 nm thick on a mirror, with no reflection at its front, absorbs 1.7 by direct transitions. With only the radiative loss of a perfect absorber with that gap, a film's efficiency would be 3.5%. That is as uncertain as the absorption near the edge.", "The shift exceeds the gap that it corrects, so the strength of the absorption near the edge is uncertain. Where that absorption is strong, the index is uncertain too, even at long wavelengths. In a magnet one shift for all transitions is crude, and those within an ion's own shell, which colour many such crystals, are missing.", "The remaining notes are on the crystal's structure and ground state.", "The magnetic order is undecided, since the lowest states are too close to rank with confidence.", "The gap depends on the order: in r²SCAN+U and on the same k-points, another state, with opposed spins and no net moment, has a gap that is 0.23 eV wider."]}, "run_times": {"this_property": ["HSE06 single point with band energies (12 atoms, 4×4×4 k-mesh, bands at 4 k-points, spin-polarised): 33 s on 16 vCPUs (Intel Xeon).", "r²SCAN+U single point with independent-particle optics (12 atoms, 384 k-points, 79 bands, k·p interpolation between the k-points, spin-polarised): 54 s on 16 vCPUs (Intel Xeon).", "r²SCAN+U single point with independent-particle optics (12 atoms, 384 k-points, 1 k-point for the optics, 25 empty bands, spin-polarised): 36 s on 16 vCPUs (Intel Xeon).", "Together these used 33 vCPU-minutes."]}}